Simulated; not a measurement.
{"series": "Loss of acac from Si(acac)Z3 as a radical, in the gas", "what_changes": "the ligand Z, which stays", "about": "These values are gathered from the members' own records, and the series may have further members that aren't given here. A pair of members is compared in the methods that have both. The methods disagree on it if two put it in opposite orders, each by more than any stated margin, and it's otherwise too close to tell if one is within that margin. Signs are counted likewise. A percentage is null where the mean size is within the margin. Agreement between methods doesn't show that they're right.", "quantities": [{"quantity": "the reaction's enthalpy at 298 K, in kJ/mol", "methods_and_checks": ["Single points, in Gaussian bases, on PBE0-D3(BJ) structures, with shared vibrational and spin–orbit terms. CCSD(T) is in a triple-zeta basis, with MP2's correction to quadruple zeta. A member may never have been made. The check that follows covers only the members that are marked as within it. On 36 measured main-group bond enthalpies (nearly all to H, halogens or alkyls, and none of them to Ga or In), ωB97M-V is off by a mean of 10 kJ/mol (3.1%), and passes the marks that were set beforehand."], "members": [{"member": "SiMe3(acac) (Z = Me)", "ωB97M-V": 415.0, "PBE0-D3(BJ)": 389.4, "r²SCAN-D4": 383.2, "ωB97M(2)": 413.2, "CCSD(T)": 409.9}, {"member": "SiF3(acac) (Z = F)", "ωB97M-V": 470.5, "PBE0-D3(BJ)": 448.8, "r²SCAN-D4": 447.3, "ωB97M(2)": 462.7, "CCSD(T)": 461.1}, {"member": "SiCl3(acac) (Z = Cl)", "ωB97M-V": 410.7, "PBE0-D3(BJ)": 387.6, "r²SCAN-D4": 382.2, "ωB97M(2)": 410.4, "CCSD(T)": 402.9}, {"member": "Si(NMe2)3(acac) (Z = NMe2, dimethylamido)", "ωB97M-V": 433.5, "PBE0-D3(BJ)": 405.0, "r²SCAN-D4": 395.2, "ωB97M(2)": 429.0, "CCSD(T)": 427.7}, {"member": "Si(OMe)3(acac) (Z = OMe, methoxo)", "ωB97M-V": 440.4, "PBE0-D3(BJ)": 413.3, "r²SCAN-D4": 411.8, "ωB97M(2)": 434.3, "CCSD(T)": 430.9}], "agreement": {"margin": 4.0, "all methods": {"on_each_member's_sign": {"agree": 5, "disagree": 0}, "on_each_pair's_order": {"agree": 8, "disagree": 0, "too_close_to_tell": 2}}, "PBE0-D3(BJ) against ωB97M-V": {"on_each_member's_sign": {"agree": 5, "disagree": 0}, "on_each_pair's_order": {"agree": 9, "disagree": 0, "too_close_to_tell": 1}, "mean_difference": -25.2, "mean_absolute_difference_as_percent_of_the_mean_size": 5.8, "mean_absolute_difference_in_changes_between_members_as_percent_of_their_mean_size": 12.1}, "r²SCAN-D4 against ωB97M-V": {"on_each_member's_sign": {"agree": 5, "disagree": 0}, "on_each_pair's_order": {"agree": 9, "disagree": 0, "too_close_to_tell": 1}, "mean_difference": -30.1, "mean_absolute_difference_as_percent_of_the_mean_size": 6.9, "mean_absolute_difference_in_changes_between_members_as_percent_of_their_mean_size": 23.1}, "ωB97M(2) against ωB97M-V": {"on_each_member's_sign": {"agree": 5, "disagree": 0}, "on_each_pair's_order": {"agree": 9, "disagree": 0, "too_close_to_tell": 1}, "mean_difference": -4.1, "mean_absolute_difference_as_percent_of_the_mean_size": 0.9, "mean_absolute_difference_in_changes_between_members_as_percent_of_their_mean_size": 13.3}, "CCSD(T) against ωB97M-V": {"on_each_member's_sign": {"agree": 5, "disagree": 0}, "on_each_pair's_order": {"agree": 9, "disagree": 0, "too_close_to_tell": 1}, "mean_difference": -7.52, "mean_absolute_difference_as_percent_of_the_mean_size": 1.7, "mean_absolute_difference_in_changes_between_members_as_percent_of_their_mean_size": 8.6}}}]}